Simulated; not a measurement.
{"formula": "Ni2NbGa", "space_group": "Fm-3m", "property": "relaxed structure and ground state", "method": {"name": "rVV10", "program": "VASP 6.6.1", "in_general": "The crystal is relaxed with density functional theory in VASP, a plane-wave PAW code, using rVV10, a nonlocal van der Waals functional, with spin. DFT starts from a learned potential's guess (PET-MAD or PET-OMat) where that lies near the starting structure, and from the starting structure too where the guess goes far. A few collinear magnetic orders are tried wherever a moment survives, and the relaxation keeps the starting symmetry unless such an order lowers it. All this is at 0 K, for perfectly ordered crystals, without zero-point energy, spin–orbit coupling or a Hubbard U. VASP gives the energies, forces and stresses, and our own optimiser moves the atoms and the cell, with the stress corrected for the finite cutoff."}, "structure": {"cell": {"a": 6.023}, "sites": [["Ni", "8c", 0.25, 0.25, 0.25], ["Nb", "4a", 0, 0, 0], ["Ga", "4b", 0.5, 0.5, 0.5]], "relaxed_in": "rVV10", "starting_structure": "a calculated one from the Materials Project", "before_relaxation": {"space_group": "Fm-3m", "cell": {"a": 5.947}, "sites": [["Ni", "8c", 0.25, 0.25, 0.25], ["Nb", "4a", 0, 0, 0], ["Ga", "4b", 0.5, 0.5, 0.5]]}}, "values": {"volume_Å3_per_atom": 13.66, "density_g_per_cm3": 8.51, "formation_energy_eV_per_atom": -0.313, "band_gap_eV": 0.0, "magnetic_order": "none"}, "notes_on_the_results": {"notes": ["Relaxed Ni₂NbGa: space group Fm-3m, 4 atoms in the primitive cell, 13.66 Å³ per atom, 8.51 g/cm³", "Neighbours: Ni has 4 Ga at 2.61 Å, 4 Nb at 2.61 Å and 6 Ni at 3.01 Å. Nb has 8 Ni at 2.61 Å and 6 Ga at 3.01 Å. Ga has 8 Ni at 2.61 Å and 6 Nb at 3.01 Å.", "Formation energy: −0.313 eV per atom, from ferromagnetic fcc Ni (space group Fm-3m), bcc Nb (space group Im-3m) and α-Ga (space group Cmce).", "Magnetism: no moments. No lower state came from starting with parallel spins.", "Band gap (rVV10): none, so it is a metal. The density of states at the Fermi level, averaged over about 0.1 eV, is 0.58 per eV per atom."]}, "run_times": {"this_calculation": ["VASP, rVV10 single point, 4 runs (4 atoms, light settings): from 29 s (5×5×5 k-mesh, spin-polarised) to 54 s (432 k-points) on 16 vCPUs (AMD EPYC), summing to 2.6 min.", "The learned potential PET-OMat, finite-difference Hessian to precondition DFT's relaxation, 2 runs (4 atoms): 12 to 13 s each on 4 vCPUs (AMD EPYC).", "VASP, rVV10 relaxation, 2 runs (4 atoms, 3 steps): 2.4 min (2,000 k-points) and 2.5 min (7×7×7 k-mesh) on 16 vCPUs (AMD EPYC).", "VASP, rVV10 single point with band energies (4 atoms, 9×9×9 k-mesh, bands at 83 k-points): 69 s on 16 vCPUs (AMD EPYC).", "Together these used 2.3 vCPU-hours."]}}